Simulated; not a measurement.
{"formula": "TiTaCo", "space_group": "Fmmm", "property": "a calculation that gave no result", "of": {"calculation": "magnetocrystalline anisotropy", "settings": {"functional": "r2SCAN", "self-consistent": false}}, "method": {"name": "magnetocrystalline anisotropy, for the crystal as relaxed in r²SCAN", "program": "dft"}, "notes": ["The remaining notes are on the crystal's structure and ground state.", "r²SCAN puts the magnetic metals Cr, Fe and Co too low in energy beside many of their compounds, so one that has been made can seem unstable, most of all where that element is among its competing phases."], "caution": "The crystal's structure or ground state is in some doubt; see the notes after the results.", "structure": {"cell": {"a": 5.038, "b": 8.389, "c": 8.493}, "sites": [["Ti", "8i", 0, 0, 0.1657], ["Ta", "8h", 0, 0.3366, 0], ["Co", "8f", 0.25, 0.25, 0.25]], "relaxed_in": "r²SCAN", "starting_structure": "a calculated one from the Alexandria database"}, "ground_state": {"method": "r²SCAN", "program": "dft", "energy_above_hull_meV_per_atom": 109, "magnetic_order": "ferromagnetic", "kind_of_order_is_decided_in_this_method": false}, "notes_on_the_results": {"notes": ["The anisotropy is not settled, since the spins' response to spin–orbit coupling could not be solved.", "The remaining notes are on the crystal's structure and ground state.", "The magnetic order is undecided, since the lowest states are too close to rank with confidence. DFT often gives a metal weak moments that the real one lacks, so this one's may not be real."]}, "run_times": {"this_calculation": ["r²SCAN single point with force-theorem magnetic anisotropy, stopped by an error (6 atoms, 8×8×8 k-mesh, spin-polarised): 26 s on 16 vCPUs (AMD EPYC)."]}}